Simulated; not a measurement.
{"formula": "NaMn2CrF8", "space_group": "Cmmm", "property": "electric field gradients and quadrupole couplings", "method": {"name": "r²SCAN+U (U = 1.7 eV on Mn and 1 eV on Cr)", "program": "dft", "known_error": "In our tests on 74 crystals, none a known magnet or with a U, 83 quadrupole couplings lay typically 10% from the measured ones, but small ones can be far off, and in four salts with nearly degenerate d orbitals Fe's Mössbauer splittings were mostly 1.6 to 3 times too large."}, "notes": ["The gradients are for atoms at rest. Vzz is the tensor's principal value of largest size. A coupling is the size of eQVzz/h, for the isotope's tabulated quadrupole moment Q (Stone, IAEA, INDC(NDS)-0833, 2021). A site's number counts its element's sites in the structure's order.", "The gradients are those of the magnetic state, whose order, uneven filling of the orbitals or slight distortion can give a site a gradient or an asymmetry that the structure's symmetry forbids. Where it makes a site's atoms differ, the largest is given. An NQR line leaves out the hyperfine field of that order, which would split it.", "The remaining notes are on the crystal's structure and ground state.", "In our tests on five chlorides and bromides, the gap in r²SCAN with a U was up to 1.5 eV too narrow. We have tested no fluoride, whose gap may be several eV too narrow.", "r²SCAN+U can choose the wrong magnetic order, or give one to a crystal that really has none."], "caution": "Some of these results are doubtful; see the notes after them.", "values": {"sites": {"Na": {"Vzz_1e21_V_per_m2": -1.66, "asymmetry": 0.81, "Vzz_axis": "along b (towards a neighbouring F)", "isotope": "23Na", "quadrupole_coupling_size_MHz": 4.17, "highest_NQR_line_MHz": 2.3}, "Mn": {"Vzz_1e21_V_per_m2": 1.97, "asymmetry": 0.8, "isotope": "55Mn", "quadrupole_coupling_size_MHz": 15.7, "highest_NQR_line_MHz": 4.29}, "Cr": {"Vzz_1e21_V_per_m2": 2.28, "asymmetry": 0.09, "isotope": "53Cr", "quadrupole_coupling_size_MHz": 8.29, "highest_NQR_line_MHz": 4.15}, "F1": {"Vzz_1e21_V_per_m2": 4.44, "asymmetry": 0.71}, "F2": {"Vzz_1e21_V_per_m2": 9.08, "asymmetry": 0.78}, "F3": {"Vzz_1e21_V_per_m2": 9.78, "asymmetry": 0.3}}}, "structure": {"cell": {"a": 6.802, "b": 6.833, "c": 6.585}, "sites": [["Na", "2a", 0, 0, 0], ["Mn", "4l", 0, 0.5, 0.2478], ["Cr", "2d", 0, 0, 0.5], ["F", "4i", 0, 0.3133, 0], ["F", "4j", 0, 0.2859, 0.5], ["F", "8o", 0.1935, 0, 0.2892]], "relaxed_in": "r²SCAN+U (U = 1.7 eV on Mn and 1 eV on Cr)", "starting_structure": "a calculated one from the Alexandria database"}, "ground_state": {"method": "r²SCAN+U", "program": "dft", "energy_above_hull_meV_per_atom": 15, "magnetic_order": "ferromagnetic"}, "notes_on_the_results": {"notes": ["Where the asymmetry is near 1, Vzz's sign and axis say little."]}, "run_times": {"this_property": ["r²SCAN+U single point with electric field gradients (12 atoms, 256 k-points, spin-polarised): 1.9 min on 4 vCPUs (Intel Xeon)."]}}